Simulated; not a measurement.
{"formula": "NbWSi", "space_group": "Pnma", "property": "plasma frequency and Fermi velocity", "method": {"name": "r²SCAN", "program": "The DFT code and BoltzTraP2 26.3.1", "known_error": "In our tests on 28 metals, its plasma frequencies missed the measured ones by 13% in the median and were mostly too high, most of all in the magnets Fe and FeSn, at 1.7 and 2.6 times the measured."}, "notes": ["BoltzTraP2 interpolated the bands from 1260 irreducible k-points. The sums over the Fermi surface are at 300 K, without spin–orbit coupling. The plasma frequency is Drude's, unscreened. All electrons are taken to have one mean free path λ, which isn't calculated. Correlations that make electrons heavier are left out."], "values": {"plasma_frequency_eV": 4.01, "rms_fermi_velocity_1e5_m_per_s": 4.09, "resistivity_times_mean_free_path_1e-16_ohm_m2": 13.5, "lowest_plasma_frequency_eV": 3.51, "highest_plasma_frequency_eV": 4.73, "resistivity_times_mean_free_path_along_best_axis_1e-16_ohm_m2": 10.2, "resistivity_times_mean_free_path_along_worst_axis_1e-16_ohm_m2": 16.9}, "structure": {"cell": {"a": 6.757, "b": 3.42, "c": 8.065}, "sites": [["Nb", "4c", 0.0384, 0.25, 0.1637], ["W", "4c", 0.1375, 0.25, 0.5607], ["Si", "4c", 0.2549, 0.25, 0.8573]], "relaxed_in": "r²SCAN", "starting_structure": "a calculated one from the Alexandria database"}, "ground_state": {"method": "r²SCAN", "program": "dft", "energy_above_hull_meV_per_atom": 26, "magnetic_order": "none"}, "notes_on_the_results": {"notes": ["The plasma frequency is 4.73 eV along a, 3.68 along c and 3.51 along b, with a root mean square of 4.01. On their own k-mesh, these sums have 0.57 states per eV and atom at the Fermi level.", "The resistivity times λ is 10.2 × 10⁻¹⁶ Ω m² along a, 15.5 along c and 16.9 along b, with a harmonic mean of 13.5."]}, "run_times": {"this_property": ["r²SCAN single point with band energies, 7 runs (12 atoms, 240 k-points): from 10 s (bands at 84 k-points) to 29 s (bands at 1,260 k-points) on 16 vCPUs, summing to 1.9 min.", "BoltzTraP2, band interpolation and Boltzmann transport, 4 runs (12 atoms, 9 bands): from 4 s (84 irreducible k-points) to 12 s (1,260 irreducible k-points) on 4 vCPUs (AMD EPYC), summing to 25 s.", "Together these used 32 vCPU-minutes."]}}